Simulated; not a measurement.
{"property": "capture of carriers at a defect's level", "host": "4H-SiC", "formula": "SiC", "space_group": "P6_3mc", "defect": "Be on a site of Si next to Be on a site of Si", "symbol": "Be_Si–Be_Si", "level": "(-2/-3)", "lies_on": "the hexagonal site of Si and the hexagonal site of Si", "series": ["Capture at the levels of Be_Si–Be_Si in 4H-SiC", "Capture at the (-2/-3) level of Be_Si in 4H-SiC, alone and with a neighbouring defect"], "method": "Every value is calculated by DFT, and not measured, in our plane-wave PAW DFT code. Each is under its method's name: the screened hybrid HSE06; DD-r²SCAN, which is r²SCAN with a share of 1/ε∞ = 0.151 of unscreened exact exchange; the middle-range hybrid HISS; or plain r²SCAN, whose gap is too narrow. The cell has 160 sites, on r²SCAN's lattice, with a shifted 2×2×2 k-mesh and smooth cutoffs centred on 390 eV (HSE06, DD-r²SCAN, HISS and r²SCAN). Each charge's start came from a search of many sites, shapes and spins in r²SCAN and HSE06, on an earlier build. HSE06 relaxed those starts. To find two states that a downhill path joins, one charge's structure is then given the other charge and relaxed. Each method relaxed both states at those spins, and followed each along the line through the minima, with closed shells kept unpolarised. Lower electronic states were searched for at both minima's structures, and not at the other points. The points take a looser SCF tolerance than the default, which moved a test's energy by under 0.2 meV. Where the carrier leaves its orbital on the defect, the difference of the two curves is extended as a straight line. Levels have Kumagai and Oba's correction (Phys. Rev. B 89, 195205), and count from that method's own band edges. The ions beyond the cell are added, as a second vibration that a point charge displaces, to the relaxation energies, Huang–Rhys factors, light, barriers and cross-sections. Cross-sections follow Alkauskas, Yan and Van de Walle (Phys. Rev. B 90, 075202), on each method's anharmonic curves. All take HSE06's electron–phonon coupling with the bands within 26 meV of the edge, uncorrected for the cell's charge, and a point charge's Sommerfeld factor at HSE06's harmonic mean mass. That analysis is by our own code. There is no spin–orbit coupling, dispersion term, vibrational entropy or narrowing of the gap by vibrations.", "lab_check": {"result": "This kind missed most of the marks that were set before it was compared with measurements. Only its levels passed. The figures are HSE06's, mostly for Si, Ge and GaN, and no gate oxide or silicon nitride was checked.", "levels": "Passed in HSE06 and DD-r²SCAN, and missed in the other two. 55 of 57 were found, and missed by 0.13 eV on average (10% of the gap), and by up to 0.67. DD-r²SCAN's missed by 0.13, HISS's by 0.18 and r²SCAN's by 0.28. Differences within a host missed by 0.14 eV, which is 90% of their mean size, though those over 0.2 eV had the right sign in 93% of pairs. The only three in oxides (Ga₂O₃ and ZnO) were all about 0.4 eV too shallow (34 to 71% of their depth). HSE06's gaps of GaN and AlN are 8% too narrow, and the other hybrids' 5 to 16% too wide. Oxides' gaps may be further off.", "relaxation_energies": "Missed. 20 were too large by 0.17 eV on average (53% of the measured mean), as an offset and not a factor, and the other hybrids' were larger still. In GaN about 0.07 eV of that comes from how the measured ones are defined. Changes within a host were good to 28%, and those over 0.1 eV had the right sign in 96% of pairs. Ten phonon energies were 37% too low, largely as they leave out the ions beyond the cell.", "light": "Missed. All 16 energies were too low, by 0.45 eV on average (17%; DD-r²SCAN's missed by 12% and HISS's by 11%) and by up to 1.3 in ZnO, though changes over 0.2 eV within a host all had the right sign. Ten widths in GaN were within 11% on average, but their order was unreliable.", "cross_sections": "Missed badly. 30 of 44 got a value. The 16 that release under three times their relaxation energy were off by a median factor of 10, and by up to 10⁵. The other 14 were off by a median factor of about 6,000, and by up to 10¹⁰ or more, nearly all too low, as were all 7 at attractive centres.", "barriers": "Missed. The cross-sections' own had a value for only 11, which missed by 0.02 eV on average, or as much as their size. Of the 16 classical barriers on the curves, 8 were under 0.1 eV, and the rest were 0.12 to 2.3 eV. So a high barrier or a small cross-section here doesn't show that the real capture is slow."}, "known_error": "A random sample, of 69 levels of 25 defects, was repeated in HSE06 in a cell about twice as large, at one k-point. In gaps over 2 eV the levels moved by 0.3% of the gap on average, the relaxation energies by 1.5% of their mean and the barriers by 5% of theirs. In narrower gaps those were 1.3%, 7% and 27%, the last mostly in a few cases. Cross-sections typically moved under twofold, but at worst by over 10⁵ (in Ge). By the later, fuller set of those repeats, about one in nine distances between the minima, and one in seven Huang–Rhys factors, moved by 10% or more. Searching 26 crossings in all coordinates changed their barriers by about 20% of their mean, and lowered 5 by over 0.1 eV. In a small cell, VASP's HSE06 repeated 172 sums of the two relaxation energies to 0.3% of their mean in the wider gaps, and to 0.5% in the narrower. In one more it ended in another electronic state, and was 55% higher. A barrier that rests on an extended curve is rough. Searching 61 defects again, with three times the random moves, found a lower state at 7 of their 183 stable charges (4%).", "definitions": "Q is the mass-weighted distance along the straight line from the higher charge's minimum (x = 0) to the lower's (x = 1). A charge's relaxation energy is its energy at the other's structure above its own minimum. Its phonon energy is from the cell's curvature along Q about that minimum, and its Huang–Rhys factor counts the phonons in its relaxation. A barrier on the curves is the least classical energy at which the two states meet, with the carrier at its band's edge. Tunnelling or a crossing off the line can make a real activation energy far lower, and a repulsive centre's field adds to it. Marcus's is (released − λ)²/4λ, for the mean relaxation energy λ, where the two are within twofold. A capture is inverted if it releases more than the final charge's relaxation energy. Light's energies are vertical ones, between the level and that band's edge. They're given where they lie in the gap and both charges keep the carrier on the defect, and don't show that it glows. A width is at half height, for a Gaussian. It takes one vibration along the line for all those in the cell, and so is narrower than they would give wherever soft and stiff ones both take part. A cross-section is for direct capture by many phonons alone, into one final structure, and is the coefficient over √(3kT/m), with the density-of-states mass. It leaves out capture through excited or hydrogen-like states, other vibrations, Auger capture and light, so a real one can be far larger. The carrier is taken to be in its band, though many oxides trap holes by themselves. A host's atom between the sites, with an empty site beside it, has sometimes just swung aside by about 1 Å, with its bonds whole. A small v is a vacancy.", "notes_with_values_in_HSE06_unless_they_name_another_method": ["Some of these results are doubtful; see the notes after them."], "band_gap_eV": {"HSE06": 3.14, "DD-r²SCAN": 3.5, "HISS": 3.68, "r²SCAN": 2.61}, "level_above_valence_band_eV": {"HSE06": 1.65, "DD-r²SCAN": 1.75, "HISS": 1.8, "r²SCAN": 1.3}, "distance_between_the_minima_u½Å": {"HSE06": 1.3, "DD-r²SCAN": 1.15, "HISS": 1.3, "r²SCAN": 1.09}, "longest_move_of_an_atom_Å": {"HSE06": 0.26, "DD-r²SCAN": 0.19, "HISS": 0.26, "r²SCAN": 0.22}, "part_of_each_relaxation_energy_from_ions_beyond_the_cell_eV": 0.09, "states": [{"charge": -2, "net_spin_μB": 0, "structure_in_HSE06": "One Be lies 0.32 Å from a 4-fold site of Si, with 3 C at 1.79 to 1.82 Å. One Be lies on a 4-fold site of Si, with 4 C at 1.76 to 2.05 Å. Those two atoms are 3.25 Å apart.", "relaxation_energy_eV": {"HSE06": 0.48, "DD-r²SCAN": 0.48, "HISS": 0.57, "r²SCAN": 0.32}, "phonon_energy_meV": {"HSE06": 47, "DD-r²SCAN": 52, "HISS": 51, "r²SCAN": 45}, "Huang_Rhys_factor": {"HSE06": 9.0, "DD-r²SCAN": 8.3, "HISS": 10.0, "r²SCAN": 5.9}}, {"charge": -3, "net_spin_μB": 1, "structure_in_HSE06": "One Be lies on a 4-fold site of Si, with 4 C at 1.84 to 2.12 Å. One Be lies on a 4-fold site of Si, with 4 C at 1.87 to 1.96 Å. Those two atoms are 3.10 Å apart.", "relaxation_energy_eV": {"HSE06": 0.58, "DD-r²SCAN": 0.58, "HISS": 0.66, "r²SCAN": 0.42}, "phonon_energy_meV": {"HSE06": 46, "DD-r²SCAN": 59, "HISS": 52, "r²SCAN": 42}, "Huang_Rhys_factor": {"HSE06": 11.0, "DD-r²SCAN": 8.9, "HISS": 12.0, "r²SCAN": 8.7}}], "electron_capture": {"reaction": "Be_Si–Be_Si(-2) + e⁻ → Be_Si–Be_Si(-3)", "centre": "repulsive", "energy_released_eV": {"HSE06": 1.49, "DD-r²SCAN": 1.75, "HISS": 1.88, "r²SCAN": 1.3}, "Marcus's_barrier_eV": {"HSE06": 0.44, "DD-r²SCAN": 0.71, "HISS": 0.64, "r²SCAN": 0.58}, "emitted_light_eV": {"HSE06": 0.92, "DD-r²SCAN": 1.18, "HISS": 1.21, "r²SCAN": 0.88}, "its_width_at_0_K_eV": {"HSE06": 0.45, "DD-r²SCAN": 0.45, "HISS": 0.49, "r²SCAN": 0.4}, "absorbed_light_that_frees_the_carrier_eV": {"HSE06": 1.97, "DD-r²SCAN": 2.23, "HISS": 2.45, "r²SCAN": 1.63}, "direct_multiphonon_cross_section_at_300_K_cm²": {"HSE06": 1.3e-22, "DD-r²SCAN": 1.4e-24, "HISS": 6.7e-24, "r²SCAN": 6.3e-23}, "its_range_among_the_hybrids_in_decades": 2.0, "in_HSE06": {"coupling_eV_per_u½Å": 0.0082, "coupling_taken_at": "Be_Si–Be_Si(-3)", "Sommerfeld_factor_at_300_K": 0.00034, "coefficient_at_300_K_cm³_per_s": 2.7e-15, "cross_section_cm²": {"150 K": 5.2e-24, "450 K": 1.1e-21}, "its_activation_energy_near_300_K_eV": 0.13}}, "hole_capture": {"reaction": "Be_Si–Be_Si(-3) + h⁺ → Be_Si–Be_Si(-2)", "centre": "attractive", "energy_released_eV": {"HSE06": 1.65, "DD-r²SCAN": 1.75, "HISS": 1.8, "r²SCAN": 1.3}, "barrier_rests_on_an_extended_curve_in": "DD-r²SCAN and HISS", "barrier_on_the_curves_eV": {"HSE06": "not found, as the level stops moving", "HISS": "0.5 to 1.4, by where the extension begins", "r²SCAN": "not found, as the level stops moving"}, "Marcus's_barrier_eV": {"HSE06": 0.59, "DD-r²SCAN": 0.7, "HISS": 0.57, "r²SCAN": 0.58}, "emitted_light_eV": {"HSE06": 1.17, "DD-r²SCAN": 1.27, "HISS": 1.23, "r²SCAN": 0.98}, "its_width_at_0_K_eV": {"HSE06": 0.36, "DD-r²SCAN": 0.37, "HISS": 0.4, "r²SCAN": 0.3}, "absorbed_light_that_frees_the_carrier_eV": {"HSE06": 2.23, "DD-r²SCAN": 2.33, "HISS": 2.47, "r²SCAN": 1.73}, "doubts_on_the_cross_section": "An attractive centre often captures much faster through its hydrogen-like states.", "direct_multiphonon_cross_section_at_300_K_cm²": {"DD-r²SCAN": 1.4e-18}, "in_HSE06": {"coupling_eV_per_u½Å": 0.1, "coupling_taken_at": "Be_Si–Be_Si(-2)", "Sommerfeld_factor_at_300_K": 40.0}}, "agreement_between_methods": {"the_level_lies": {"in the gap's upper half": "HSE06 and r²SCAN", "in the gap's lower half": "DD-r²SCAN and HISS"}, "the_electron's_capture_is": {"inverted": "HSE06, DD-r²SCAN, HISS and r²SCAN"}, "the_hole's_capture_is": {"inverted": "HSE06, DD-r²SCAN, HISS and r²SCAN"}, "range_of_λ_among_the_hybrids_as_percent_of_its_mean": 16}, "atoms_in_HSE06": {"orbital_that_takes_the_carrier": "By Löwdin's projections at x = 0.5 and one k-point, which can make like atoms differ, it has 46% on C1 (mostly p) and 16% on C7 (mostly p), and 4% on the half of the atoms that is furthest from the defect.", "bonds_and_near_distances_that_change_most_Å_from_-2_to_-3": ["C1–Be1 2.567 → 2.116", "C1–Be2 1.760 → 1.868", "C7–Be2 2.049 → 1.960", "C4–Be1 1.822 → 1.891", "C3–Be1 1.798 → 1.845", "C2–Be1 1.794 → 1.838"], "columns": "atom | place at x = 0, in Å from the defect's middle | move to x = 1, in Å | moments at x = 0 and 1, in μB | Bader charges likewise", "nearest_atoms": ["Be1 | -0.79 -1.42 0.02 | 0.02 0.20 -0.06 | 0.00 0.06 | 1.65 1.65", "Be2 | 0.79 1.42 -0.02 | -0.03 0.06 -0.04 | 0.00 0.03 | 1.65 1.65", "C1 | -0.73 1.01 -0.81 | -0.08 -0.25 0.04 | 0.00 0.46 | -2.04 -2.37", "C2 | 0.73 -2.01 -0.73 | 0.01 0.00 0.00 | 0.00 0.01 | -2.89 -2.89", "C3 | -0.81 -1.13 1.80 | 0.00 0.01 0.01 | 0.00 0.01 | -2.89 -2.89", "C4 | -2.34 -1.99 -0.73 | -0.01 0.00 -0.01 | 0.00 0.05 | -2.88 -2.85", "C5 | 2.29 0.64 -0.73 | -0.01 0.00 0.00 | 0.00 0.00 | -2.87 -2.88", "C6 | 0.73 1.53 1.82 | 0.00 0.00 0.00 | 0.00 0.00 | -2.88 -2.88", "C7 | 0.67 3.33 -0.77 | 0.04 -0.01 0.03 | 0.00 0.08 | -2.56 -2.80"]}, "curves_in_HSE06": {"columns": "x | Q in u½Å | the cell's energy in eV above its own minimum, of Be_Si–Be_Si(-2) | of Be_Si–Be_Si(-3). Brackets mark a point that the curve leaves out, as one charge's electrons are changing their state there or before it, and a dash one that wasn't obtained.", "points": ["-2.39 | -3.11 | 2.572 | (5.037)", "-1.72 | -2.24 | 1.384 | 3.570", "-1.13 | -1.47 | 0.600 | 2.231", "-0.57 | -0.74 | 0.151 | 1.216", "0.00 | 0.00 | 0.000 | 0.490", "0.25 | 0.33 | 0.028 | 0.273", "0.50 | 0.65 | 0.107 | 0.119", "0.75 | 0.98 | 0.231 | 0.029", "1.00 | 1.30 | 0.389 | 0.000", "1.55 | 2.01 | (0.730) | 0.103", "2.39 | 3.11 | (1.577) | 1.128", "2.80 | 3.65 | – | 3.037"]}, "host_crystal": {"primitive_cell_Å": ["3.0779 0.0000 0.0000", "-1.5390 2.6655 0.0000", "0.0000 0.0000 10.0772"], "supercell_matrix": [[0, 4, 0], [2, -1, -1], [-5, -2, 0]], "nearest_image_Å": 12.3, "means_over_directions_in_r²SCAN": {"optical_permittivity": 6.64, "static_permittivity": 10.0, "mean_longitudinal_optical_phonon_meV": 121}, "masses_of_one_band_and_valley_in_HSE06": {"electron": {"density_of_states": 0.35, "harmonic_mean": 0.34}, "hole": {"density_of_states": 1.6, "harmonic_mean": 0.68}}}, "notes_on_the_results": {"notes_with_values_in_HSE06_unless_they_name_another_method": ["At the other charge's structure Be_Si–Be_Si(-2) has a lower electronic state than the one whose values are given: by 0.07 eV in HISS (net spin 0 μB).", "In the search for starts this pair at -2 and -3 lay above its separated parts at every Fermi level, so there it isn't bound, and would last only while they can't move.", "In HSE06 and r²SCAN the level stops moving along the line before it reaches the valence band. An excited state, which an extended curve may follow, or other motions could still take it there, so this doesn't show that holes are captured slowly.", "In HISS the range of the hole's barrier includes an extension from a point at which two orbitals seem to mix, which tends to be too high."]}, "run_times": ["HSE06 relaxation and search for lower electronic states in our DFT code, 3 runs (160 atoms): 27 to 38 s each on one H100.", "HSE06 in our DFT code: both charges' relaxations, the points of both curves, and the searches for lower electronic states (160 atoms): 192 s on one H100.", "HSE06 relaxation of the perfect supercell, and band edges in the primitive cell, in our DFT code (160 atoms): 12 s on one H200.", "HSE06 electron–phonon couplings with the band edges in our DFT code (160 atoms): 91 s on one H100.", "DD-r²SCAN in our DFT code: both charges' relaxations, the points of both curves, and the searches for lower electronic states (160 atoms): 286 s on one H100.", "DD-r²SCAN relaxation of the perfect supercell, and band edges in the primitive cell, in our DFT code (160 atoms): 15 s on one H100.", "HISS in our DFT code: both charges' relaxations, the points of both curves, and the searches for lower electronic states (160 atoms): 268 s on one H100.", "HISS relaxation of the perfect supercell, and band edges in the primitive cell, in our DFT code (160 atoms): 33 s on one H200.", "r²SCAN in our DFT code: both charges' relaxations, the points of both curves, and the searches for lower electronic states (160 atoms): 1,006 s on 32 vCPUs (AMD EPYC 9755).", "r²SCAN relaxation of the perfect supercell, and band edges in the primitive cell, in our DFT code (160 atoms): 17 s on 32 vCPUs (AMD EPYC)."]}